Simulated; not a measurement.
{"formula": "Ta2Pt9In", "space_group": "P4/mmm", "property": "orbital make-up of the electronic states", "method": {"name": "r²SCAN, with Löwdin's projections of the states", "program": "our DFT code", "known_error": "In our tests on 61 crystals, our DFT code and VASP agreed within 0.05 eV on a centre and 1 point on a share nine times in ten, but another choice of orbitals often changes a share by 10 to 60% of itself, and typically moves a centre by 0.1 eV, or by 0.3 for an early metal's d and 0.7 for a metal's p."}, "notes": ["Our DFT code projects the states on free atoms' orbitals, made orthogonal by Löwdin's method, and our own script averages over energy, so counts and shares are approximate.", "A shell's centre is the mean energy of the middle 80% of its filled states, over all its element's atoms, and its marks are the means around their 10% and 90% points. Its count includes its share of the bonds, so a formally empty shell has one too.", "Energies are from the Fermi level, and states are counted down to −12 eV, or −17 for Ta 5d, In 5s and In 5p. A shell may have gaps between its marks, so its centre is a mean and needn't be a level. Weight in a distant band can pull a mark far out, and the centre too.", "Densities of states are of both spins, and are converged to about 5%, except beside narrow peaks and in dips. Those at the Fermi level are averaged over about 0.1 eV, so beside a steep edge they take in its tail.", "The rest of the states lies in shells that aren't named, such as most elements' outer s, or in no orbital, as between the atoms. Most metals' empty p shells aren't projected on, so their neighbours' counts and shares take in part of that weight.", "These states are calculated without spin–orbit coupling, which would split In 5p, Pt 5d and Ta 5d."], "values": {"filled_shells": {"Ta 5d": {"electrons_per_atom": 3.7, "centre_eV": -4.74, "lower_mark_eV": -7.4, "upper_mark_eV": -1.7}, "Pt 5d": {"electrons_per_atom": 8.9, "centre_eV": -4.41, "lower_mark_eV": -6.9, "upper_mark_eV": -1.9}, "In 5s": {"electrons_per_atom": 1.2, "centre_eV": -7.1, "lower_mark_eV": -9.9, "upper_mark_eV": -2.1}, "In 5p": {"electrons_per_atom": 2.2, "centre_eV": -5.12, "lower_mark_eV": -8.4, "upper_mark_eV": -1.4}}, "states_at_the_fermi_level_per_eV_per_atom": 0.57, "mean_states_per_eV_per_atom_in_ranges_from_the_fermi_level": {"−1.5 to 0 eV": 0.36, "−0.3 to 0 eV": 0.24, "0 to 0.3 eV": 1.01, "0 to 1.5 eV": 0.92}, "shares_at_the_fermi_level_percent": {"Ta 5d": 42, "Pt 5d": 40, "In 5p": 8, "the rest": 10}, "states_at_the_fermi_level_per_eV_per_atom_of_its_element": {"Ta 5d": 1.44, "Pt 5d": 0.31, "In 5s": 0.011, "In 5p": 0.55}}, "structure": {"cell": {"a": 3.981, "c": 12.001}, "sites": [["Ta", "2g", 0, 0, 0.3299], ["Pt", "1c", 0.5, 0.5, 0], ["Pt", "2e", 0, 0.5, 0.5], ["Pt", "2h", 0.5, 0.5, 0.3378], ["Pt", "4i", 0, 0.5, 0.1765], ["In", "1a", 0, 0, 0]], "relaxed_in": "r²SCAN", "starting_structure": "a calculated one from the Alexandria database"}, "ground_state": {"method": "r²SCAN", "program": "our DFT code", "energy_above_hull_meV_per_atom": 53, "magnetic_order": "none"}, "notes_on_the_results": {"notes": ["Within 1.5 eV of the Fermi level the density of states, per eV and atom and averaged over about 0.1 eV, is highest (1.54) at +0.75 eV. It stays above half of that from +0.03 to +0.97 eV. Within 1.5 eV of the Fermi level it is lowest (0.074) at −0.40 eV."]}, "run_times": {"this_property": ["Our DFT code, r²SCAN single point with density of states (12 atoms, 243 k-points, 1,734-point k-mesh for the density of states): 14 s on 16 vCPUs (AMD EPYC)."]}}